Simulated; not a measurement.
{"formula": "OsO2", "space_group": "P4_2/mnm", "property": "orbital make-up of the electronic states", "method": {"name": "r²SCAN, with Löwdin's projections of the states", "program": "our DFT code", "known_error": "In our tests on 61 crystals, our DFT code and VASP agreed within 0.05 eV on a centre and 1 point on a share nine times in ten, but another choice of orbitals often changes a share by 10 to 60% of itself, and typically moves a centre by 0.1 eV, or by 0.3 for an early metal's d and 0.7 for a metal's p."}, "notes": ["Our DFT code projects the states on free atoms' orbitals, made orthogonal by Löwdin's method, and our own script averages over energy, so counts and shares are approximate.", "A shell's centre is the mean energy of the middle 80% of its filled states, over all its element's atoms, and its marks are the means around their 10% and 90% points. Its count includes its share of the bonds, so a formally empty shell has one too.", "What a shell has below the lowest energy that is counted, as in the 2s bands of N, O and F, is left out, so its count can be short.", "Energies are from the Fermi level, and states are counted down to −12 eV. A shell may have gaps between its marks, so its centre is a mean and needn't be a level. Weight in a distant band can pull a mark far out, and the centre too.", "Densities of states are of both spins, and are converged to about 5%, except beside narrow peaks and in dips. Those at the Fermi level are averaged over about 0.1 eV, so beside a steep edge they take in its tail.", "The rest of the states lies in shells that aren't named, such as most elements' outer s, or in no orbital, as between the atoms. Most metals' empty p shells aren't projected on, so their neighbours' counts and shares take in part of that weight.", "These states are calculated without spin–orbit coupling, which would split Os 5d."], "structure": {"cell": {"a": 4.466, "c": 3.193}, "sites": [["Os", "2a", 0, 0, 0], ["O", "4f", 0.3081, 0.3081, 0]], "relaxed_in": "r²SCAN", "starting_structure": "a measured one from the Crystallography Open Database"}, "values": {"filled_shells": {"Os 5d": {"electrons_per_atom": 5.8, "centre_eV": -3.08, "lower_mark_eV": -8.2, "upper_mark_eV": -0.4}, "O 2p": {"electrons_per_atom": 4.8, "centre_eV": -5.85, "lower_mark_eV": -8.4, "upper_mark_eV": -3.0}}, "states_at_the_fermi_level_per_eV_per_atom": 0.35, "mean_states_per_eV_per_atom_in_ranges_from_the_fermi_level": {"−1.5 to 0 eV": 0.88, "−0.3 to 0 eV": 0.63, "0 to 0.3 eV": 0.25, "0 to 1.5 eV": 0.4}, "shares_at_the_fermi_level_percent": {"Os 5d": 71, "O 2p": 27, "the rest": 2}, "states_at_the_fermi_level_per_eV_per_atom_of_its_element": {"Os 5d": 0.75, "O 2p": 0.14}}, "ground_state": {"method": "r²SCAN", "program": "our DFT code", "energy_above_hull_meV_per_atom": 0, "magnetic_order": "none"}, "notes_on_the_results": {"notes": ["Within 1.5 eV of the Fermi level the density of states, per eV and atom and averaged over about 0.1 eV, is highest (1.67) at −0.70 eV. It stays above half of that from −0.93 to −0.28 eV. Within 1.5 eV of the Fermi level it is lowest (0.16) at the lower end of that range."]}, "run_times": {"this_property": ["Our DFT code, r²SCAN single point with density of states (6 atoms, 704 k-points, 4,725-point k-mesh for the density of states): 12 s on 4 vCPUs (AMD EPYC)."]}}